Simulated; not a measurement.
{"formula": "CoGa3", "space_group": "Pnma", "property": "relaxed structure and formation energy", "method": {"name": "r²SCAN", "program": "dft", "known_error": "On alloys and other crystals with few anions or none in our tests, it missed measured formation enthalpies by 0.05 eV per atom and volumes by 1.5% on average. Its competing phases and elements may have used any of our builds. Put on one zero, their energies agreed within 0.13 meV per atom in nine of ten, but about one magnetic run in fifty ended in another state."}, "notes": ["A learned potential took the relaxation's first steps, and DFT finished it. No distortion of lower symmetry was looked for, except any that an order of spins or orbitals brings, so the crystal may be unstable against one.", "The hull is built from a list of measured and predicted phases of these elements, in the same method. Most of those were relaxed by a learned potential and then loosely by DFT, which in a few left the potential's cell as it was.", "In our tests the cohesive energies of 22 transition metals missed by 0.4 eV per atom on average, and a compound carries its elements' errors in proportion.", "The states at the Fermi level are averaged over about 0.1 eV.", "A label such as Ga1 counts that element's sites, in the structure's order.", "The formation energy is relative to ferromagnetic fcc Co (lower in r²SCAN than its usual form) and α-Ga.", "r²SCAN puts the magnetic metals Cr, Fe and Co too low in energy beside many of their compounds, so one that has been made can seem unstable, most of all where that element is among its competing phases. In our tests, the formation energies of CoSb, Co₂P, Zr₂Co, HfCo₂, FeGe, FeSi and Cr₃Si lay about 0.1 to 0.2 eV per atom above measured ones, but those of Pt's alloys with Cr or Fe (CrPt₃, FePt, FePt₃ and Fe₃Pt) lay about as far below."], "caution": "Some of these results are doubtful; see the notes after them.", "values": {"formation_energy_eV_per_atom": -0.134, "energy_above_hull_meV_per_atom": 53, "cohesive_energy_eV_per_atom": 3.45, "band_gap_eV": 0.0, "states_at_fermi_level_per_eV_per_atom": 0.42, "unenhanced_sommerfeld_coefficient_mJ_per_K2_per_mol_of_atoms": 0.99, "density_g_per_cm3": 7.77, "volume_Å3_per_atom": 14.33, "magnetic_order": "none", "dimensions_of_bonding": 3, "is_polar": false, "nearest_neighbours_Å": {"Co–Ga": 2.41}, "neighbours": {"Co": "9 Ga at 2.41 to 2.54 Å", "Ga1": "3 Co (1 at 2.46, 1 at 2.50 and 1 at 2.54 Å) and 10 Ga at 2.80 to 3.20 Å", "Ga2": "3 Co (1 at 2.41, 1 at 2.44 and 1 at 2.51 Å) and 9 Ga at 2.61 to 3.20 Å"}, "shortest_distances_of_other_pairs_Å": {"Co–Co": 3.65}, "lowest_mixture_of_other_formulas": [{"formula": "CoGa2", "space_group": "P4/mmm", "share_of_atoms": 0.525, "formation_energy_eV_per_atom": -0.204, "structure_is_by_analogy": true}, {"formula": "Co3Ga16", "space_group": "Ccce", "share_of_atoms": 0.475, "formation_energy_eV_per_atom": -0.103, "structure_is_by_analogy": true}], "energy_above_that_mixture_meV_per_atom": 22}, "measured": ["Measured on CoGa3 (tetragonal, P42/mnm): Sommerfeld coefficient 0.625 mJ/(K²·mol of atoms).", "Measured on CoGa3 (tetragonal, P42/mnm): band gap 0 eV (a metal, no gap).", "Measured on CoGa3 (P42/mnm): formation enthalpy -117.6 kJ/mol (powder, 298 K, direct synthesis calorimetry).", "Measured on CoGa3 (P42/mnm): formation enthalpy -117.6 kJ/mol, or -0.3047 eV/atom (powder, 298 K, direct synthesis calorimetry).", "Measured on Ga3Co (P42/mnm): volume 15.60 Å³/atom (diffraction).", "Measured on Ga3Co (P42/mnm): volume 15.33 Å³/atom (diffraction)."], "structure": {"cell": {"a": 6.504, "b": 7.493, "c": 4.704}, "sites": [["Co", "4c", 0.1386, 0.25, 0.0735], ["Ga", "4c", 0.5064, 0.25, 0.9173], ["Ga", "8d", 0.167, 0.5481, 0.8666]], "relaxed_in": "r²SCAN", "before_relaxation": {"source": "a guess, made by putting other elements into a known structure and scaling its cell", "space_group": "Pnma", "cell": {"a": 6.598, "b": 7.347, "c": 4.799}, "sites": [["Co", "4c", 0.1289, 0.25, 0.0557], ["Ga", "4c", 0.4896, 0.25, 0.9157], ["Ga", "8d", 0.1713, 0.5561, 0.8638]]}}, "notes_on_the_results": {"notes": ["In a separate calculation of its elastic constants at 0 K, a strain lowered the structure's energy, so it came out mechanically unstable. These values are for it undistorted.", "The crystal lies 53 meV per atom above another structure of this formula, a measured one (COD 1536084) in space group P4_2/mnm. That structure has a formation energy of −0.187 eV per atom and 15.3 Å³ per atom, and is listed with 16 atoms in its primitive cell. On its own mesh of k-points, that structure's gap is zero in r²SCAN.", "No lower state came from starting with parallel or opposed spins."]}, "run_times": {"relaxation_and_ground_state": ["The learned potential PET-OMat, first guess at the structure, which DFT may not use (16 atoms): 12 s on 4 vCPUs (AMD EPYC).", "r²SCAN single point, 3 runs (16 atoms): from 23 s (200 k-points, light settings) to 31 s (54 k-points, spin-polarised) on 4 vCPUs (AMD EPYC), summing to 79 s.", "r²SCAN single point, 9 runs: from 13 s (16 atoms, 400 k-points) to 31 s (32 atoms, 96 k-points, spin-polarised, light settings) on 16 vCPUs (AMD EPYC), summing to 3.1 min.", "r²SCAN relaxation, 2 runs (16 atoms): 21 s (168 k-points, 6 steps) and 33 s (400 k-points, 7 steps) on 16 vCPUs (AMD EPYC).", "r²SCAN single point with band energies (16 atoms, 200 k-points, bands at 184 k-points): 20 s on 16 vCPUs (AMD EPYC).", "Together these used 75 vCPU-minutes."]}}